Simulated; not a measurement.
{"series": "Ions by the loss of F from SiOFX, in the gas", "what_changes": "the ligand X", "about": "These values are gathered from the members' own records, and the series may have further members that aren't given here. A pair of members is compared in the methods that have both. The methods disagree on it if two put it in opposite orders, each by more than any stated margin, and it's otherwise too close to tell if one is within that margin. Signs are counted likewise. A percentage is null where the mean size is within the margin. Agreement between methods doesn't show that they're right.", "quantities": [{"quantity": "the threshold at 0 K of dissociative attachment, with the electron on what is lost, in eV", "methods_and_checks": ["A threshold is the least energy that an electron has to bring for the parts at rest, with no barrier or resonance calculated, and a negative one means that the step gives out energy. Single points in PySCF, in a triple-zeta basis with diffuse functions (quadruple zeta for CCSD(T)), on ωB97X-D3(BJ) structures, with a shared spin–orbit shift and, unless the value is vertical, zero-point energy. A member may never have been made. Each ion has the lowest form that any start reached. Other isomers weren't searched for, and may lie lower. Thresholds of attachment aren't checked against measurements."], "members": [{"member": "e⁻ + Si(O)MeF → Si(O)Me + F⁻ (X = Me)", "ωB97M-V": 3.1, "PBE0-D3(BJ)": 2.99, "r²SCAN-D4": 3.0, "B2GP-PLYP-D3(BJ)": 3.01, "CCSD(T)": 3.1}, {"member": "e⁻ + SiOFBr → SiOBr + F⁻ (X = Br)", "ωB97M-V": 2.71, "PBE0-D3(BJ)": 2.62, "r²SCAN-D4": 2.63, "B2GP-PLYP-D3(BJ)": 2.64, "CCSD(T)": 2.75}, {"member": "e⁻ + SiOF(OH) → SiO(OH) + F⁻ (X = OH, hydroxo)", "ωB97M-V": 2.97, "PBE0-D3(BJ)": 2.87, "r²SCAN-D4": 2.88, "B2GP-PLYP-D3(BJ)": 2.91, "CCSD(T)": 3.01}], "agreement": {"margin": 0.05, "all methods": {"on_each_member's_sign": {"agree": 3, "disagree": 0}, "on_each_pair's_order": {"agree": 3, "disagree": 0}}, "PBE0-D3(BJ) against ωB97M-V": {"on_each_member's_sign": {"agree": 3, "disagree": 0}, "on_each_pair's_order": {"agree": 3, "disagree": 0}, "mean_difference": -0.1, "mean_absolute_difference_as_percent_of_the_mean_size": 3.4, "mean_absolute_difference_in_changes_between_members_as_percent_of_their_mean_size": 5.1}, "r²SCAN-D4 against ωB97M-V": {"on_each_member's_sign": {"agree": 3, "disagree": 0}, "on_each_pair's_order": {"agree": 3, "disagree": 0}, "mean_difference": -0.09, "mean_absolute_difference_as_percent_of_the_mean_size": 3.1, "mean_absolute_difference_in_changes_between_members_as_percent_of_their_mean_size": 5.1}, "B2GP-PLYP-D3(BJ) against ωB97M-V": {"on_each_member's_sign": {"agree": 3, "disagree": 0}, "on_each_pair's_order": {"agree": 3, "disagree": 0}, "mean_difference": -0.0733, "mean_absolute_difference_as_percent_of_the_mean_size": 2.5, "mean_absolute_difference_in_changes_between_members_as_percent_of_their_mean_size": 7.7}, "CCSD(T) against ωB97M-V": {"on_each_member's_sign": {"agree": 3, "disagree": 0}, "on_each_pair's_order": {"agree": 3, "disagree": 0}, "mean_difference": 0.0267, "mean_absolute_difference_as_percent_of_the_mean_size": 0.9, "mean_absolute_difference_in_changes_between_members_as_percent_of_their_mean_size": 10.3}}}, {"quantity": "the threshold at 0 K of dissociative ionisation, in eV", "methods_and_checks": ["A threshold is the least energy that an electron has to bring for the parts at rest, with no barrier or resonance calculated, and a negative one means that the step gives out energy. Single points in PySCF, in a triple-zeta basis with diffuse functions (quadruple zeta for CCSD(T)), on ωB97X-D3(BJ) structures, with a shared spin–orbit shift and, unless the value is vertical, zero-point energy. A member may never have been made. Each ion has the lowest form that any start reached. Other isomers weren't searched for, and may lie lower. The check that follows covers only the members that are marked as within it. On 16 measured thresholds of dissociative ionisation (of halomethanes, three hydrides and three carbonyls), ωB97M-V is off by a mean of 0.25 eV (2.1%), which passes the limit of 3% that was set beforehand, as do its trends."], "members": [{"member": "e⁻ + Si(O)MeF → Si(O)Me⁺ + F + 2 e⁻ (X = Me)", "ωB97M-V": 14.52, "PBE0-D3(BJ)": 14.46, "r²SCAN-D4": 14.56, "B2GP-PLYP-D3(BJ)": 14.47, "CCSD(T)": 14.58}, {"member": "e⁻ + SiOFBr → SiOBr⁺ + F + 2 e⁻ (X = Br)", "ωB97M-V": 15.1, "PBE0-D3(BJ)": 15.02, "r²SCAN-D4": 15.1, "B2GP-PLYP-D3(BJ)": 15.0, "CCSD(T)": 15.1}, {"member": "e⁻ + SiOF(OH) → SiO(OH)⁺ + F + 2 e⁻ (X = OH, hydroxo)", "ωB97M-V": 15.4, "PBE0-D3(BJ)": 15.36, "r²SCAN-D4": 15.44, "B2GP-PLYP-D3(BJ)": 15.34, "CCSD(T)": 15.44}], "agreement": {"margin": 0.05, "all methods": {"on_each_member's_sign": {"agree": 3, "disagree": 0}, "on_each_pair's_order": {"agree": 3, "disagree": 0}}, "PBE0-D3(BJ) against ωB97M-V": {"on_each_member's_sign": {"agree": 3, "disagree": 0}, "on_each_pair's_order": {"agree": 3, "disagree": 0}, "mean_difference": -0.06, "mean_absolute_difference_as_percent_of_the_mean_size": 0.4, "mean_absolute_difference_in_changes_between_members_as_percent_of_their_mean_size": 4.5}, "r²SCAN-D4 against ωB97M-V": {"on_each_member's_sign": {"agree": 3, "disagree": 0}, "on_each_pair's_order": {"agree": 3, "disagree": 0}, "mean_difference": 0.0267, "mean_absolute_difference_as_percent_of_the_mean_size": 0.2, "mean_absolute_difference_in_changes_between_members_as_percent_of_their_mean_size": 4.5}, "B2GP-PLYP-D3(BJ) against ωB97M-V": {"on_each_member's_sign": {"agree": 3, "disagree": 0}, "on_each_pair's_order": {"agree": 3, "disagree": 0}, "mean_difference": -0.07, "mean_absolute_difference_as_percent_of_the_mean_size": 0.5, "mean_absolute_difference_in_changes_between_members_as_percent_of_their_mean_size": 5.7}, "CCSD(T) against ωB97M-V": {"on_each_member's_sign": {"agree": 3, "disagree": 0}, "on_each_pair's_order": {"agree": 3, "disagree": 0}, "mean_difference": 0.0333, "mean_absolute_difference_as_percent_of_the_mean_size": 0.2, "mean_absolute_difference_in_changes_between_members_as_percent_of_their_mean_size": 6.8}}}, {"quantity": "the threshold at 0 K of dissociative attachment, with the electron on what remains, in eV", "methods_and_checks": ["A threshold is the least energy that an electron has to bring for the parts at rest, with no barrier or resonance calculated, and a negative one means that the step gives out energy. Single points in PySCF, in a triple-zeta basis with diffuse functions (quadruple zeta for CCSD(T)), on ωB97X-D3(BJ) structures, with a shared spin–orbit shift and, unless the value is vertical, zero-point energy. A member may never have been made. Each ion has the lowest form that any start reached. Other isomers weren't searched for, and may lie lower. Thresholds of attachment aren't checked against measurements."], "members": [{"member": "e⁻ + Si(O)MeF → Si(O)Me⁻ + F (X = Me)", "ωB97M-V": 4.51, "PBE0-D3(BJ)": 4.46, "r²SCAN-D4": 4.61, "B2GP-PLYP-D3(BJ)": 4.57, "CCSD(T)": 4.5}, {"member": "e⁻ + SiOFBr → SiOBr⁻ + F (X = Br)", "ωB97M-V": 2.72, "PBE0-D3(BJ)": 2.72, "r²SCAN-D4": 2.9, "B2GP-PLYP-D3(BJ)": 2.81, "CCSD(T)": 2.81}, {"member": "e⁻ + SiOF(OH) → SiO(OH)⁻ + F (X = OH, hydroxo)", "ωB97M-V": 3.69, "PBE0-D3(BJ)": 3.67, "r²SCAN-D4": 3.84, "B2GP-PLYP-D3(BJ)": 3.77, "CCSD(T)": 3.76}], "agreement": {"margin": 0.05, "all methods": {"on_each_member's_sign": {"agree": 3, "disagree": 0}, "on_each_pair's_order": {"agree": 3, "disagree": 0}}, "PBE0-D3(BJ) against ωB97M-V": {"on_each_member's_sign": {"agree": 3, "disagree": 0}, "on_each_pair's_order": {"agree": 3, "disagree": 0}, "mean_difference": -0.0233, "mean_absolute_difference_as_percent_of_the_mean_size": 0.6, "mean_absolute_difference_in_changes_between_members_as_percent_of_their_mean_size": 2.8}, "r²SCAN-D4 against ωB97M-V": {"on_each_member's_sign": {"agree": 3, "disagree": 0}, "on_each_pair's_order": {"agree": 3, "disagree": 0}, "mean_difference": 0.143, "mean_absolute_difference_as_percent_of_the_mean_size": 3.9, "mean_absolute_difference_in_changes_between_members_as_percent_of_their_mean_size": 4.5}, "B2GP-PLYP-D3(BJ) against ωB97M-V": {"on_each_member's_sign": {"agree": 3, "disagree": 0}, "on_each_pair's_order": {"agree": 3, "disagree": 0}, "mean_difference": 0.0767, "mean_absolute_difference_as_percent_of_the_mean_size": 2.1, "mean_absolute_difference_in_changes_between_members_as_percent_of_their_mean_size": 1.7}, "CCSD(T) against ωB97M-V": {"on_each_member's_sign": {"agree": 3, "disagree": 0}, "on_each_pair's_order": {"agree": 3, "disagree": 0}, "mean_difference": 0.05, "mean_absolute_difference_as_percent_of_the_mean_size": 1.6, "mean_absolute_difference_in_changes_between_members_as_percent_of_their_mean_size": 5.6}}}]}